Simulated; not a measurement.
{"formula": "Mg2PSe", "space_group": "Cmmm", "property": "electric field gradients and quadrupole couplings", "method": {"name": "r²SCAN", "program": "dft", "known_error": "In our tests on 74 crystals, 83 quadrupole couplings of various elements lay typically 10% from the measured ones, and within 25% four times in five, though small ones can be far off."}, "notes": ["The gradients are for atoms at rest. Vzz is the tensor's principal value of largest size. A coupling is the size of eQVzz/h, for the isotope's tabulated quadrupole moment Q (Stone, IAEA, INDC(NDS)-0833, 2021). A site's number counts its element's sites in the structure's order.", "The remaining notes are on the crystal's structure and ground state.", "The gap in r²SCAN is typically 20 to 30% too narrow, by our tests."], "caution": "Some of these results are doubtful; see the notes after them.", "values": {"sites": {"Mg1": {"Vzz_1e21_V_per_m2": -2.54, "asymmetry": 0.23, "Vzz_axis": "towards a neighbouring P", "isotope": "25Mg", "quadrupole_coupling_size_MHz": 12.2, "highest_NQR_line_MHz": 3.62}, "Mg2": {"Vzz_1e21_V_per_m2": -1.8, "asymmetry": 0.28, "Vzz_axis": "along c", "isotope": "25Mg", "quadrupole_coupling_size_MHz": 8.66, "highest_NQR_line_MHz": 2.56}, "P": {"Vzz_1e21_V_per_m2": 10.4, "asymmetry": 0.34}, "Se": {"Vzz_1e21_V_per_m2": 5.63, "asymmetry": 0.85}}}, "structure": {"cell": {"a": 7.556, "b": 10.117, "c": 4.446}, "sites": [["Mg", "4e", 0.25, 0.25, 0], ["Mg", "4h", 0.2145, 0, 0.5], ["P", "4g", 0.3553, 0, 0], ["Se", "4j", 0, 0.2025, 0.5]], "relaxed_in": "r²SCAN", "starting_structure": "a calculated one from the Alexandria database"}, "ground_state": {"method": "r²SCAN", "program": "dft", "energy_above_hull_meV_per_atom": 108, "magnetic_order": "none"}, "notes_on_the_results": {"notes": ["Where the asymmetry is near 1, Vzz's sign and axis say little."]}, "run_times": {"this_property": ["r²SCAN single point with electric field gradients (8 atoms, 224 k-points): 12 s on 4 vCPUs (Intel Xeon)."]}}